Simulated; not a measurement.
{"formula": "TiCuGe", "space_group": "P-62m", "property": "orbital make-up of the electronic states", "method": {"name": "r²SCAN, with Löwdin's projections of the states", "program": "our DFT code", "known_error": "In our tests on 61 crystals, our DFT code and VASP agreed within 0.05 eV on a centre and 1 point on a share nine times in ten, but another choice of orbitals often changes a share by 10 to 60% of itself, and typically moves a centre by 0.1 eV, or by 0.3 for an early metal's d and 0.7 for a metal's p."}, "notes": ["Our DFT code projects the states on free atoms' orbitals, made orthogonal by Löwdin's method, and our own script averages over energy, so counts and shares are approximate.", "A shell's centre is the mean energy of the middle 80% of its filled states, over all its element's atoms, and its marks are the means around their 10% and 90% points. Its count includes its share of the bonds, so a formally empty shell has one too.", "Energies are from the Fermi level, and states are counted down to −12 eV, or −17 for Ti 3d, Ge 4s and Ge 4p. A shell may have gaps between its marks, so its centre is a mean and needn't be a level. Weight in a distant band can pull a mark far out, and the centre too.", "Densities of states are of both spins, and are converged to about 5%, except beside narrow peaks and in dips. Those at the Fermi level are averaged over about 0.1 eV, so beside a steep edge they take in its tail.", "The rest of the states lies in shells that aren't named, such as most elements' outer s, or in no orbital, as between the atoms. Most metals' empty p shells aren't projected on, so their neighbours' counts and shares take in part of that weight.", "The remaining notes are on the crystal's structure and ground state.", "r²SCAN can give a metal moments that are too large, or that the real one lacks, and can choose the wrong order."], "caution": "Some of these results are doubtful; see the notes after them.", "values": {"filled_shells": {"Ti 3d": {"electrons_per_atom": 3.0, "centre_eV": -1.96, "lower_mark_eV": -5.6, "upper_mark_eV": -0.4}, "Cu 3d": {"electrons_per_atom": 9.7, "centre_eV": -3.97, "lower_mark_eV": -5.1, "upper_mark_eV": -2.7}, "Ge 4s": {"electrons_per_atom": 1.4, "centre_eV": -9.75, "lower_mark_eV": -11.1, "upper_mark_eV": -5.0}, "Ge 4p": {"electrons_per_atom": 3.5, "centre_eV": -3.76, "lower_mark_eV": -6.3, "upper_mark_eV": -1.4}}, "states_at_the_fermi_level_per_eV_per_atom": 0.058, "mean_states_per_eV_per_atom_in_ranges_from_the_fermi_level": {"−1.5 to 0 eV": 0.46, "−0.3 to 0 eV": 0.15, "0 to 0.3 eV": 0.38, "0 to 1.5 eV": 0.76}, "shares_at_the_fermi_level_percent": {"Ti 3d": 78, "Cu 3d": 6, "Ge 4p": 5, "Ge 4s": 1, "the rest": 10}, "states_at_the_fermi_level_per_eV_per_atom_of_its_element": {"Ti 3d": 0.14, "Cu 3d": 0.01, "Ge 4s": 0.001, "Ge 4p": 0.009}}, "structure": {"cell": {"a": 6.245, "c": 3.862}, "sites": [["Ti", "3f", 0.4262, 0, 0], ["Cu", "3g", 0.7579, 0, 0.5], ["Ge", "1a", 0, 0, 0], ["Ge", "2d", "1/3", "2/3", 0.5]], "relaxed_in": "r²SCAN", "starting_structure": "a calculated one from the Alexandria database"}, "ground_state": {"method": "r²SCAN", "program": "our DFT code", "energy_above_hull_meV_per_atom": 25, "magnetic_order": "antiferromagnetic"}, "notes_on_the_results": {"notes": ["Averaged over about 0.1 eV, the curve that gives the ranges' means has 0.127 at its own Fermi level, so the figures at the Fermi level depend much on how the states are smeared and sampled.", "Within 1.5 eV of the Fermi level the density of states, per eV and atom and averaged over about 0.1 eV, is highest (1.19) at +0.65 eV. Within 1.5 eV of the Fermi level it is lowest (0.047) at −0.10 eV.", "The remaining notes are on the crystal's structure and ground state.", "The crystal lies 25 meV per atom above another structure of this formula, one built by analogy with a form of HfCuGe, in space group I4/mmm."]}, "run_times": {"this_property": ["Our DFT code, r²SCAN single point with density of states (18 atoms, 245 k-points, 1,296-point k-mesh for the density of states, spin-polarised): 1.7 min on 16 vCPUs (Intel Xeon)."]}}